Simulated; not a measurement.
{"material": "amorphous SiO₂/largely crystalline HfO₂ with an oxide layer of 75% Sn and 25% Y", "family": "dipole layers between amorphous silica and largely crystalline hafnia", "design": {"dopant": "Sn", "codopant": "Y", "share": 25}, "added_cations_1e14_per_cm2": {"Sn": 5.44, "Y": 1.81}, "method": "Learned potentials made this structure. NEP89 quenched the two films, and PET-MAD relaxed them, and then, with every mass set to 25 u, melted the middle of the stack at 5000 K, held it at 3200 K for 4.5 ps, cooled it to 1400 K in 9 ps and then to 100 K, and relaxed it. r²SCAN at 500 eV (PAW, Γ point, dipole correction) then relaxed it for up to 12 steps, towards 0.12 eV/Å. Atoms tagged 0 stayed where the potentials put them, and those tagged 2 moved as one body. The undoped stacks' and crystalline oxides' values were calculated beforehand in the DFT code, with the same PAW files. A threshold shift is the vacuum step of a blank, which is the same stack with a layer of HfO₂, less this stack's.", "check_against_measurements": "This method missed its check: for six elements, differences between mean shifts were 0.32 V off, where 0.25 was allowed and predicting no change gives 0.44. That supports a large change's direction, and not its size. The other quantities are unchecked. No measured shift was compared for Sn. Measured with Y alone, in other stacks: −0.14 V for 0.1 nm of its oxide, and −0.22 V for 0.7 nm (Zheng et al., IEEE Transactions on Electron Devices, 2022).", "limits": "There is no silicon channel, gate metal or fixed charge, and the layer was put at the interface by hand. The potentials have no explicit long-range electrostatics. PET-MAD's energies favour large dipoles more than r²SCAN's do, so it probably exaggerates differences between layers. The slab's free faces can set its gap. The melt's height is fixed by an assumed volume for each oxide, which the added thickness mostly repeats.", "note": "This is one small glass. Its step scatters from glass to glass by 0.6 to 1.2 V, depending on the layer, so only the mean of many is a prediction. A state's shares are as the DFT code divides it among the atoms, and another division would give other shares.", "zero_of_the_shifts": "The blank only adds HfO₂ to HfO₂, which should shift nothing, yet its vacuum step lies 0.26 ± 0.05 V from that of the stack with no layer, for an unknown cause. So the zero of these shifts is unsure by about that much, and those from the blank were mostly more negative than the measured ones. This layer's mean shift is negative from the blank and positive from the stack with no layer, so the calculation doesn't show which way it moves a threshold.", "threshold_shift_of_all_cells_V": {"mean": -0.056, "standard_error": 0.067, "cells": 123, "mean_from_the_stack_with_no_layer": 0.187}, "r2SCAN": {"vacuum_step_hafnia_less_silica_eV": -2.021, "slab_gap_eV": 2.871, "highest_filled_state_shares": {"Si": 0.0, "O": 0.94, "Hf": 0.04, "Y": 0.02, "Sn": 0.0}, "lowest_empty_state_shares": {"Si": 0.05, "O": 0.56, "Hf": 0.02, "Y": 0.01, "Sn": 0.37}, "threshold_shift_V": 0.327, "largest_force_left_eV_per_angstrom": 0.513, "dopants": {"Sn": {"effective_coordination_number": 4.77, "oxygen_bond_angstrom": 2.031, "share_of_its_oxygens_on_Si": 0.5, "share_of_its_oxygens_on_Hf": 0.36}, "Y": {"effective_coordination_number": 5.68, "oxygen_bond_angstrom": 2.291, "share_of_its_oxygens_on_Si": 0.18, "share_of_its_oxygens_on_Hf": 0.82}}, "Si_O_Si_bridges": 40, "oxygens_on_one_Si": 16, "O_O_bonds": 0}, "structure_from_the_learned_potentials": {"cell_angstrom": [10.5, 10.5, 29.0], "elements": "Si O O O O O Si O O O O O Si Si O Si O O O Si O O O Si O Si Si Si O O Si Si O Si Si Si O O O Si Si O Si O O Si O O O O O Si O Si O O O O Si O Si O Si O O O O O O O O O O O O O O O Hf Hf O O O O O Hf Hf Hf Hf O O O O O O O Hf O Hf Hf O Hf O Hf Hf O O O O O Hf O O O O O O Hf O O O Hf O O Hf Hf O Hf O O Hf O Hf Hf O Hf O O O O O O Hf Hf O Y O Sn O Y O O O O Sn O O O Sn Sn O O O Sn O Sn O", "tags": "11011111001111111000010010000111011000100000100000101010101000101110011111122212122121211121221121222221222111211212211212111112221221221112221111111111111111111111111", "positions_angstrom": [[0.128, 3.83, 10.327], [1.359, 3.25, 14.516], [5.498, 1.942, 7.742], [7.748, 8.62, 16.05], [1.731, 0.602, 14.122], [3.322, 8.161, 13.583], [1.899, 6.077, 9.242], [6.11, 5.456, 19.939], [8.62, 5.064, 6.643], [3.021, 6.167, 7.949], [2.977, 10.196, 11.453], [9.067, 4.246, 10.706], [6.645, 7.964, 10.941], [5.943, 0.586, 13.563], [0.938, 6.269, 13.089], [9.819, 6.396, 12.987], [7.06, 6.351, 11.034], [2.45, 4.68, 5.74], [6.457, 4.384, 7.971], [3.416, 8.642, 6.204], [3.221, 0.674, 7.382], [8.499, 6.021, 8.975], [1.993, 8.897, 6.999], [6.089, 3.212, 6.92], [0.999, 4.137, 11.662], [8.752, 9.887, 7.265], [2.376, 6.126, 6.434], [6.188, 8.374, 7.754], [5.011, 3.895, 5.917], [3.859, 1.648, 9.906], [1.968, 5.368, 12.159], [3.597, 1.185, 11.475], [9.232, 0.253, 5.965], [8.514, 5.791, 10.558], [1.323, 2.015, 13.413], [0.744, 7.982, 7.526], [3.233, 3.182, 7.735], [9.786, 8.64, 7.437], [1.035, 7.45, 9.039], [7.53, 5.58, 7.758], [8.826, 3.444, 6.544], [0.48, 1.343, 7.582], [0.002, 1.269, 6.023], [3.533, 9.895, 5.173], [0.881, 4.76, 9.188], [3.462, 3.5, 6.136], [7.404, 2.807, 6.072], [4.726, 8.61, 7.137], [8.807, 0.345, 8.584], [3.287, 2.171, 5.229], [5.586, 6.821, 14.105], [3.953, 1.818, 8.284], [7.593, 0.712, 13.092], [2.821, 0.724, 5.776], [3.174, 4.937, 13.12], [9.991, 2.781, 5.616], [4.989, 1.174, 12.37], [9.069, 2.975, 8.086], [4.928, 8.106, 13.261], [6.768, 6.92, 7.336], [9.789, 1.638, 8.643], [0.836, 6.633, 6.596], [10.298, 0.143, 16.384], [7.237, 9.408, 7.091], [5.201, 7.985, 11.684], [0.006, 2.226, 9.989], [2.495, 6.08, 10.764], [3.229, 7.18, 5.522], [1.272, 0.677, 5.262], [7.732, 8.845, 11.768], [9.595, 6.668, 11.395], [6.342, 8.448, 9.398], [0.982, 3.905, 17.755], [0.835, 9.145, 19.547], [0.869, 1.894, 19.43], [10.014, 5.449, 23.778], [1.956, 5.455, 23.817], [7.525, 3.707, 22.009], [4.618, 0.134, 19.572], [0.808, 0.199, 23.398], [6.004, 9.124, 19.694], [10.051, 3.698, 21.82], [1.958, 8.948, 23.817], [9.332, 0.049, 17.764], [4.758, 5.461, 23.759], [10.091, 3.752, 16.225], [3.389, 8.954, 22.282], [10.113, 3.676, 19.624], [7.472, 5.392, 18.443], [3.541, 8.902, 20.075], [4.76, 1.96, 23.76], [10.253, 5.662, 15.824], [10.05, 7.201, 21.821], [4.799, 7.206, 21.8], [8.945, 3.949, 17.915], [8.936, 1.98, 20.199], [8.642, 5.456, 22.305], [3.657, 7.022, 18.289], [8.641, 1.957, 22.305], [0.809, 7.201, 23.399], [7.527, 7.208, 22.009], [6.05, 0.209, 23.392], [4.758, 8.958, 23.756], [2.362, 8.84, 17.912], [0.81, 3.7, 23.4], [2.27, 0.201, 21.999], [4.798, 3.704, 21.804], [3.56, 5.441, 20.175], [6.084, 3.71, 18.035], [3.33, 3.646, 18.41], [6.051, 3.708, 23.392], [4.088, 1.977, 20.219], [8.826, 5.182, 13.457], [7.198, 5.458, 23.822], [5.788, 0.815, 17.982], [2.273, 3.704, 22.002], [10.014, 8.957, 23.777], [10.292, 7.318, 19.605], [8.755, 5.352, 20.103], [1.96, 1.95, 23.817], [9.509, 10.485, 14.975], [6.051, 7.208, 23.389], [3.807, 8.841, 16.561], [6.835, 3.553, 12.895], [5.03, 7.308, 19.727], [3.23, 4.143, 14.966], [6.27, 7.111, 18.05], [3.39, 1.953, 22.285], [7.201, 1.96, 23.827], [7.523, 0.21, 22.01], [4.81, 3.843, 19.723], [7.198, 8.96, 23.823], [3.389, 5.456, 22.285], [2.133, 2.086, 17.79], [2.27, 7.204, 21.998], [8.641, 8.959, 22.303], [8.849, 9.005, 20.095], [8.886, 7.074, 18.097], [7.375, 5.709, 16.066], [4.798, 0.207, 21.804], [10.018, 1.95, 23.773], [10.049, 0.197, 21.818], [2.271, 5.48, 18.426], [10.106, 0.255, 19.722], [3.484, 2.403, 16.176], [4.797, 7.057, 16.342], [1.129, 7.145, 18.047], [8.911, 9.548, 13.281], [2.522, 2.154, 12.263], [7.504, 9.216, 18.125], [5.921, 1.332, 14.971], [0.158, 9.275, 12.382], [2.997, 5.528, 16.275], [0.441, 1.677, 16.562], [1.982, 9.497, 13.003], [8.524, 3.036, 15.212], [0.968, 9.559, 16.609], [5.634, 9.499, 13.773], [5.476, 2.32, 16.619], [8.911, 7.074, 16.002], [2.953, 0.336, 18.344], [9.269, 7.618, 13.975], [5.278, 4.086, 15.253], [6.814, 5.012, 14.262], [0.796, 5.416, 19.862], [8.503, 2.598, 13.308], [10.278, 1.924, 12.828]]}, "structure_after_r2SCAN": {"cell_angstrom": [10.5, 10.5, 29.0], "elements": "Si O O O O O Si O O O O O Si Si O Si O O O Si O O O Si O Si Si Si O O Si Si O Si Si Si O O O Si Si O Si O O Si O O O O O Si O Si O O O O Si O Si O Si O O O O O O O O O O O O O O O Hf Hf O O O O O Hf Hf Hf Hf O O O O O O O Hf O Hf Hf O Hf O Hf Hf O O O O O Hf O O O O O O Hf O O O Hf O O Hf Hf O Hf O O Hf O Hf Hf O Hf O O O O O O Hf Hf O Y O Sn O Y O O O O Sn O O O Sn Sn O O O Sn O Sn O", "tags": "11011111001111111000010010000111011000100000100000101010101000101110011111122212122121211121221121222221222111211212211212111112221221221112221111111111111111111111111", "positions_angstrom": [[0.113, 3.835, 10.258], [1.233, 3.31, 14.379], [5.498, 1.942, 7.742], [7.844, 8.828, 15.408], [1.558, 0.656, 14.047], [3.155, 8.06, 13.39], [1.883, 6.073, 9.189], [5.775, 5.724, 19.458], [8.62, 5.064, 6.643], [3.021, 6.167, 7.949], [2.824, 10.161, 11.426], [9.076, 4.27, 10.646], [6.578, 7.862, 10.882], [5.765, 0.5, 13.39], [0.971, 6.242, 12.948], [9.863, 6.441, 12.847], [7.024, 6.267, 10.95], [2.45, 4.68, 5.74], [6.457, 4.384, 7.971], [3.416, 8.642, 6.204], [3.221, 0.674, 7.382], [8.522, 6.06, 8.932], [1.993, 8.897, 6.999], [6.089, 3.212, 6.92], [1.018, 4.135, 11.558], [8.752, 9.887, 7.265], [2.376, 6.126, 6.434], [6.188, 8.374, 7.754], [5.011, 3.895, 5.917], [3.786, 1.616, 9.877], [1.991, 5.35, 12.021], [3.434, 1.152, 11.407], [9.232, 0.253, 5.965], [8.52, 5.794, 10.502], [1.16, 2.046, 13.284], [0.744, 7.982, 7.526], [3.233, 3.182, 7.735], [9.786, 8.64, 7.437], [1.03, 7.454, 9.034], [7.53, 5.58, 7.758], [8.826, 3.444, 6.544], [0.48, 1.343, 7.582], [0.002, 1.269, 6.023], [3.533, 9.895, 5.173], [0.861, 4.766, 9.115], [3.462, 3.5, 6.136], [7.404, 2.807, 6.072], [4.726, 8.61, 7.137], [8.807, 0.345, 8.584], [3.287, 2.171, 5.229], [5.429, 6.794, 13.886], [3.953, 1.818, 8.284], [7.359, 0.574, 12.806], [2.821, 0.724, 5.776], [3.213, 4.874, 12.933], [9.991, 2.781, 5.616], [4.81, 1.188, 12.294], [9.069, 2.975, 8.086], [4.758, 8.03, 13.016], [6.768, 6.92, 7.336], [9.789, 1.638, 8.643], [0.836, 6.633, 6.596], [9.966, 0.402, 16.102], [7.237, 9.408, 7.091], [5.06, 7.903, 11.459], [0.017, 2.224, 9.969], [2.538, 6.076, 10.672], [3.229, 7.18, 5.522], [1.272, 0.677, 5.262], [7.58, 8.648, 11.873], [9.597, 6.734, 11.274], [6.379, 8.456, 9.377], [0.723, 4.033, 17.551], [0.458, 9.383, 19.133], [0.581, 2.069, 19.189], [9.635, 5.684, 23.343], [1.578, 5.69, 23.382], [7.146, 3.942, 21.574], [4.3, 0.288, 19.2], [0.43, 0.435, 22.963], [5.687, 9.274, 19.254], [9.673, 3.934, 21.386], [1.579, 9.184, 23.382], [8.905, 0.33, 17.39], [4.38, 5.696, 23.324], [9.956, 3.856, 15.938], [3.011, 9.189, 21.848], [9.809, 3.903, 19.257], [7.175, 5.583, 17.979], [3.214, 9.107, 19.698], [4.381, 2.195, 23.326], [10.239, 5.735, 15.656], [9.672, 7.436, 21.386], [4.421, 7.441, 21.366], [8.702, 4.16, 17.56], [8.569, 2.22, 19.772], [8.263, 5.692, 21.87], [3.236, 7.327, 17.849], [8.263, 2.192, 21.87], [0.431, 7.437, 22.965], [7.148, 7.444, 21.575], [5.671, 0.444, 22.958], [4.38, 9.193, 23.322], [1.919, 9.042, 17.473], [0.432, 3.936, 22.965], [1.892, 0.436, 21.564], [4.42, 3.939, 21.37], [3.24, 5.708, 19.748], [5.898, 3.783, 17.759], [3.111, 3.995, 17.964], [5.673, 3.943, 22.957], [3.63, 2.198, 19.666], [8.729, 5.395, 13.34], [6.82, 5.694, 23.387], [5.58, 0.858, 17.646], [1.895, 3.939, 21.568], [9.636, 9.192, 23.342], [9.92, 7.562, 19.236], [8.421, 5.601, 19.681], [1.582, 2.185, 23.382], [9.191, 11.04, 14.669], [5.673, 7.444, 22.955], [3.182, 9.071, 15.987], [6.875, 3.51, 12.703], [4.674, 7.51, 19.261], [3.13, 4.138, 14.764], [5.859, 7.341, 17.487], [3.012, 2.188, 21.85], [6.823, 2.195, 23.392], [7.144, 0.445, 21.576], [4.528, 4.089, 19.311], [6.82, 9.195, 23.388], [3.011, 5.691, 21.85], [1.99, 2.291, 17.677], [1.892, 7.439, 21.563], [8.262, 9.194, 21.869], [8.473, 9.234, 19.666], [8.52, 7.342, 17.721], [7.346, 5.844, 15.8], [4.419, 0.442, 21.369], [9.64, 2.186, 23.339], [9.671, 0.432, 21.383], [1.914, 5.725, 18.058], [9.716, 0.503, 19.32], [3.361, 2.419, 15.988], [4.245, 7.315, 15.833], [0.709, 7.339, 17.646], [8.697, 9.481, 13.338], [2.375, 2.143, 12.165], [7.147, 9.368, 17.617], [5.944, 1.266, 14.793], [-0.05, 9.517, 12.341], [2.74, 5.64, 15.895], [0.29, 1.806, 16.408], [1.793, 9.506, 12.974], [8.238, 3.255, 15.048], [0.394, 9.596, 16.209], [5.369, 9.445, 13.616], [5.36, 2.379, 16.327], [8.912, 7.176, 15.723], [2.651, 0.432, 17.953], [9.605, 7.708, 13.873], [5.212, 4.06, 15.031], [6.828, 4.947, 14.08], [0.47, 5.675, 19.511], [8.312, 2.314, 13.314], [10.144, 2.09, 12.677]]}, "run_times": ["melt and quench of 2 cells with the learned potential PET-MAD, 64 runs (167 atoms): 2,192 to 5,399 s each on 4 vCPUs (AMD EPYC, Intel Xeon).", "r²SCAN relaxation, 127 runs (167 atoms): 117 to 1,279 s each on 16 vCPUs (AMD EPYC, Intel Xeon).", "HSE06 single point, 4 runs (167 atoms): 496 to 995 s each on 16 vCPUs (AMD EPYC, Intel Xeon)."]}